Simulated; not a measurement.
{"title": "Diffusion of Cd through NbC, by Nb vacancies", "series": ["Cd in conducting carbides, on a metal's site", "Guests in NbC, on the Nb site"], "method": "Plane-wave PAW DFT in our DFT code, in a neutral periodic cell of the ideal crystal, of fixed size, at 0 K, with no zero-point energy or spin–orbit coupling. The learned potential PET-OMat-S 1.0 proposed starting structures, and gives none of the values. r²SCAN relaxed them with quicker settings: a 2×2×2 k-mesh, a smearing of 0.2 eV, coarser grids, larger cores for a host's late metals, and plane waves that fade out around 390 eV. r²SCAN's energies are single points at those structures, on a 5×5×5 mesh (interpolated from a coarser one) with that cutoff at 390 eV and a search for lower electronic and magnetic states, and are extrapolated from a smearing of 0.1 eV to none. PBEsol, RPBE and optB86b-vdW gave single points on the coarse mesh, with spin only where r²SCAN has moments and with those structures stretched to each one's own lattice, and take r²SCAN's correction for the mesh.", "search": "The potential found 41 forms and tried 197 paths between them. r²SCAN then made 31 relaxations, screened the saddles that could matter by single points, and made 29 climbing-image elastic bands, from bent starts. No saddle's vibrations were calculated. The search allows one vacancy, within 5.8 Å of the guest, and at most one host atom on a wrong site, so it leaves out clusters of vacancies. This is diffusion through the perfect lattice, while in a real film grain boundaries are often much faster.", "definitions": "The migration barrier is the highest saddle of the lowest path found on which the guest can travel without end, over the defect's lowest form. The pair has to travel as a whole, so the vacancy must also get round the guest, or leave it and come back. A binding energy is positive where the two attract. The activation energies are the highest saddle over the lone guest on its site, with and without the cost of making the vacancy, and hold at low temperature while few guests are paired. But where a vacancy costs less than the binding energy, most guests on these sites are paired in equilibrium, so the one with equilibrium vacancies counts from the pair, and equals the migration barrier. Clusters aren't allowed for. A guest that prefers another sort of site has to pay that difference too. A removed host atom goes to a reservoir at either of two limits. Each is where the host meets that pure element (body-centred cubic Nb; diamond) or, if that comes first, where the other element's vacancies cost nothing. Each method has its own limits, which are named as in r²SCAN. These are outer bounds, which ignore antisites, the host's other compounds and any that the guest would form. A relaxation volume is by how much the defect would swell a free crystal, and directions are on the conventional cell's three axes.", "known_errors": "Against measurements, the main method's activation energies with equilibrium vacancies, taken at a pure element's chemical potential or midway between the two and not at these records' narrower limits, were 51% off on average (2.25 eV, and at worst 101% too high, for Mo in MoSi₂) for 10 cases in TiC, ZrC, NbC, NiAl, MoSi₂, TiSi₂, CoSi₂ and TiN, and 9 were too high. That misses our mark for the values. The other functionals erred alike. The cell's size and the search's limits explain a part. The rest, which wasn't tested, is probably that real samples are off stoichiometry, and diffuse by clusters of defects or along boundaries. So diffusion in a real film may be many decades faster. The barrier wasn't checked apart from the other terms. In tests, a final mesh 1.6 times as dense moved 9 barriers by 0.01 eV on average (0.4% of their size, and 0.03 eV at most), and 21 vacancies' formation energies by 0.03 eV on average (1.4% of their size, and 0.13 eV at most). Cells of twice the size moved 14 barriers by 0.09 eV on average (3.0% of their size, and 0.39 eV at most), and 12 vacancies' formation energies by 0.07 eV on average (2.3% of their size, and 0.29 eV at most). VASP in our DFT code's place moved 7 barriers by 0.01 eV on average (0.3% of their size, and 0.02 eV at most), and 4 vacancies' formation energies by 0.01 eV on average (0.3% of their size, and 0.02 eV at most). The search can miss a lower path or form. Of 53 routes that a test searched again, twice as hard and with other potentials, 4 ended with a saddle or a resting form over 0.1 eV lower, and 2 with one that much higher, by up to 23% of the barrier. Binding energies are less sure in proportion. The denser mesh moved 7 of them by 0.03 eV on average (9% of their size, and 0.06 eV at most), and the larger cells moved 10 by 0.04 eV (10%, and 0.14 eV at most).", "doubts": ["Some of these results are doubtful; see the notes after them."], "host": {"name": "NbC", "structure": "rock salt", "space_group": "Fm-3m (225)", "r²SCAN lattice constants, Å": [4.482, 4.482, 4.482], "r²SCAN bulk modulus, GPa": 311, "supercell": "128 sites, at least 12.68 Å from their images", "formation energy, eV per atom": {"r²SCAN": -0.69, "PBEsol": -0.63, "RPBE": -0.61, "optB86b-vdW": -0.65}, "r²SCAN mean Bader charges, e": {"Nb": 1.85, "C": -1.85}, "r²SCAN chemical potentials, in eV from the pure elements'": {"Nb-rich (where C vacancies cost nothing)": {"Nb": -1.32, "C": -0.06}, "C-rich": {"Nb": -1.38, "C": 0.0}}}, "values": {"migration barrier, eV": {"r²SCAN": 3.62, "PBEsol": 3.28, "RPBE": 3.13, "optB86b-vdW": 3.55}, "vacancy's formation energy, eV": {"against pure Nb": {"r²SCAN": 4.43, "PBEsol": 4.94, "RPBE": 4.22, "optB86b-vdW": 4.68}, "Nb-rich (where C vacancies cost nothing)": {"r²SCAN": 3.11, "optB86b-vdW": 3.5}, "C-rich": {"r²SCAN": 3.04, "optB86b-vdW": 3.38}}, "activation energy with equilibrium vacancies, eV": {"Nb-rich (where C vacancies cost nothing)": {"r²SCAN": 6.75, "optB86b-vdW": 7.08}, "C-rich": {"r²SCAN": 6.69, "optB86b-vdW": 6.96}}, "binding energy of the lowest pair, eV": {"r²SCAN": -0.03, "PBEsol": -0.03, "RPBE": -0.03, "optB86b-vdW": -0.03}, "activation energy at a fixed concentration of vacancies, eV": {"r²SCAN": 3.65, "PBEsol": 3.32, "RPBE": 3.16, "optB86b-vdW": 3.58}, "r²SCAN binding energy of a pair 5.49 Å apart, eV": -0.03, "the path's highest hop that moves the guest": {"in which": "the guest moves 2.71 Å", "its top over the lowest pair, eV": {"r²SCAN": 1.14, "PBEsol": 1.18, "RPBE": 1.05, "optB86b-vdW": 1.15}}, "directions": "That barrier is for travel in all three dimensions.", "agreement": "r²SCAN, PBEsol, RPBE and optB86b-vdW put the migration barrier from 3.13 to 3.62 eV, a spread of 14% of r²SCAN's value."}, "rates": {"about": "Each is log₁₀ of a rate in s⁻¹, as ν exp(−E/kT) with that functional's energy. ν is 5.4 THz, the frequency in a sine-shaped well of the limiting hop's r²SCAN height, length and mass. That leaves out the entropy and the number of equivalent hops, which can add two or more decades, and an error of 0.1 eV is 0.75 decades at 400 °C.", "one pair's passages over the highest saddle": {"100 °C": {"r²SCAN": -36.1, "PBEsol": -31.6, "RPBE": -29.6, "optB86b-vdW": -35.2}, "400 °C": {"r²SCAN": -14.3, "PBEsol": -11.9, "RPBE": -10.7, "optB86b-vdW": -13.8}, "800 °C": {"r²SCAN": -4.2, "PBEsol": -2.7, "RPBE": -2.0, "optB86b-vdW": -3.9}}}, "the lowest form, in r²SCAN": {"form": "The guest is on a site of Nb, 0.01 Å from its centre. Empty site: Nb (5.5 Å from the guest).", "guest's nearest atoms' distances, Å": {"C": [2.34, 2.34, 2.34, 2.35, 2.35, 2.35]}, "guest's Bader charge, e": 0.97, "guest's Bader volume, Å³": 12.2, "guest's moment, μB": 0.0, "relaxation volume, Å³": 1.2, "atoms around the guest (x y z from it, Å)": "C 0.00 0.00 2.34; C 2.34 0.00 -0.01; C 0.00 2.34 -0.01; C -0.01 -0.01 -2.35; C 0.00 -2.35 -0.01; C -2.35 0.00 -0.01; Nb 2.23 0.01 -2.25; Nb 0.01 2.23 -2.25; Nb -2.26 2.23 -0.01; Nb 2.23 -2.26 -0.01; Nb 2.24 2.24 -0.05; Nb -0.01 -2.24 2.26; Nb -2.24 -0.01 2.26; Nb -2.25 -2.25 0.00; Nb -0.01 -2.24 -2.26; Nb -2.24 -0.01 -2.26; Nb 2.22 0.04 2.29; Nb 0.04 2.22 2.29"}, "the highest saddle, in r²SCAN": {"on a hop in which": "an atom of Nb moves 2.45 Å", "guest's nearest atoms' distances, Å": {"C": [2.34, 2.38, 2.39, 2.4, 2.62], "Nb": [2.96]}, "guest's Bader charge, e": 0.57, "guest's Bader volume, Å³": 14.7, "guest's moment, μB": 0.0, "relaxation volume, Å³": 2.1, "atoms around the guest (x y z from it, Å)": "C -0.05 -0.05 2.34; C -0.37 2.35 -0.04; C -0.39 -2.36 -0.04; C -0.38 0.00 -2.37; C -2.62 0.00 -0.02; Nb 2.77 -0.02 1.04; Nb 1.81 -2.45 -0.08; Nb 1.88 0.00 -2.40; Nb 1.84 2.46 -0.07; C 1.34 -0.50 2.77; Nb -0.33 2.27 2.19; Nb -0.35 2.24 -2.28; Nb -0.34 -2.25 -2.29; Nb -0.42 -2.31 2.23; C 1.88 -1.80 2.16; Nb -2.58 2.20 -0.02; Nb -2.57 -2.21 -0.04; Nb -2.62 0.00 2.17; Nb -2.58 -0.01 -2.24"}, "path": {"about": "Energies here are r²SCAN's with the quicker settings, over form A, which is the lowest with the final ones. These hops can be repeated without end, and each round advances the guest by 1.58 Å along [0 1 -1] on average.", "forms": {"A": {"energy, eV": 0.0, "form": "The guest is on a site of Nb, 0.01 Å from its centre. Empty site: Nb (5.5 Å from the guest)."}, "B": {"energy, eV": 0.05, "form": "The guest is on a site of Nb, 0.04 Å from its centre. Empty site: Nb (4.4 Å from the guest)."}, "C": {"energy, eV": 1.86, "form": "The guest is on a site of Nb, 0.51 Å from its centre. Empty or shared sites: C (1.7 Å from the guest), Nb (4.0 Å from the guest). An atom of C (3.3 Å from the guest) lies off the sites, 1.49 Å from an atom of C."}, "D": {"energy, eV": 2.57, "form": "The guest is on a site of Nb, 0.45 Å from its centre. Empty or shared sites: C (1.8 Å from the guest), Nb (4.0 Å from the guest). An atom of C (2.3 Å from the guest) lies off the sites, 1.41 Å from an atom of C."}, "E": {"energy, eV": 2.7, "form": "The guest lies off the sites, 0.77 Å from the nearest. Empty or shared sites: Nb (0.8 Å from the guest), C (1.8 Å from the guest), Nb (4.0 Å from the guest). An atom of C (2.0 Å from the guest) lies off the sites, 1.47 Å from an atom of C."}, "F": {"energy, eV": 2.56, "form": "The guest is on a site of Nb, 0.45 Å from its centre. Empty or shared sites: C (1.8 Å from the guest), Nb (4.1 Å from the guest). An atom of C (2.3 Å from the guest) lies off the sites, 1.49 Å from an atom of C."}, "G": {"energy, eV": 3.22, "form": "The guest is on a site of Nb, 0.64 Å from its centre. Empty or shared sites: C (1.6 Å from the guest), Nb (3.8 Å from the guest). An atom of C (3.0 Å from the guest) lies off the sites, 1.45 Å from an atom of C."}, "H": {"energy, eV": 3.25, "form": "The guest is on a site of Nb, 0.62 Å from its centre. Empty or shared sites: C (1.6 Å from the guest), Nb (3.9 Å from the guest). An atom of C (3.2 Å from the guest) lies off the sites, 1.37 Å from an atom of C."}, "I": {"energy, eV": 2.99, "form": "The guest is on a site of Nb, 0.54 Å from its centre. Empty or shared sites: C (1.7 Å from the guest), Nb (3.9 Å from the guest). An atom of C (3.4 Å from the guest) lies off the sites, 1.44 Å from an atom of C."}, "J": {"energy, eV": 3.33, "form": "The guest is on a site of Nb, 0.43 Å from its centre. Empty or shared sites: C (1.8 Å from the guest), Nb (2.9 Å from the guest), Nb (4.1 Å from the guest). An atom of Nb (2.9 Å from the guest) lies off the sites, 1.97 Å from an atom of C. An atom of C (3.2 Å from the guest) lies off the sites, 1.51 Å from an atom of C."}, "K": {"energy, eV": 0.05, "form": "The guest is on a site of Nb, 0.63 Å from its centre. Empty or shared sites: C (1.6 Å from the guest), Nb (2.7 Å from the guest). An atom of C (3.0 Å from the guest) lies off the sites, 1.48 Å from an atom of C."}, "L": {"energy, eV": 0.43, "form": "The guest lies off the sites, 0.85 Å from the nearest. Empty or shared sites: Nb (0.8 Å from the guest), C (1.5 Å from the guest), Nb (2.4 Å from the guest). An atom of C (3.2 Å from the guest) lies off the sites, 1.34 Å from an atom of C."}, "M": {"energy, eV": 0.09, "form": "The guest lies off the sites, 0.89 Å from the nearest. Empty or shared sites: Nb (0.9 Å from the guest), C (1.4 Å from the guest), Nb (2.4 Å from the guest). An atom of C (3.2 Å from the guest) lies off the sites, 1.49 Å from an atom of C."}, "N": {"energy, eV": 0.15, "form": "The guest lies off the sites, 0.71 Å from the nearest. Empty or shared sites: Nb (0.7 Å from the guest), C (1.6 Å from the guest), Nb (2.6 Å from the guest). An atom of C (3.0 Å from the guest) lies off the sites, 1.39 Å from an atom of C."}, "O": {"energy, eV": 0.16, "form": "The guest is on a site of Nb, 0.23 Å from its centre. Empty site: Nb (2.9 Å from the guest)."}}, "hops": [{"from": "B", "to": "C", "in which": "an atom of C moves 2.01 Å", "top, eV": 3.4}, {"from": "C", "to": "D", "in which": "an atom of C moves 1.79 Å", "top, eV": 2.89}, {"from": "D", "to": "E", "in which": "an atom of C moves 1.07 Å", "top, eV": 3.09}, {"from": "E", "to": "F", "in which": "an atom of C moves 0.85 Å", "top, eV": 3.15}, {"from": "F", "to": "G", "in which": "an atom of C moves 1.22 Å", "top, eV": 3.43}, {"from": "G", "to": "H", "in which": "an atom of C moves 0.47 Å", "top, eV": 3.43}, {"from": "H", "to": "I", "in which": "an atom of C moves 0.47 Å", "top, eV": 3.36}, {"from": "I", "to": "J", "in which": "an atom of C moves 0.49 Å, an atom of C moves 0.45 Å and an atom of Nb moves 0.41 Å", "top, eV": 3.4}, {"from": "J", "to": "K", "in which": "an atom of Nb moves 2.45 Å", "top, eV": 3.45}, {"from": "K", "to": "L", "in which": "an atom of C moves 0.67 Å", "top, eV": 0.6}, {"from": "L", "to": "M", "in which": "an atom of C moves 0.63 Å and an atom of C moves 0.51 Å", "top, eV": 0.59}, {"from": "M", "to": "N", "in which": "an atom of C moves 1.07 Å", "top, eV": 0.52}, {"from": "N", "to": "O", "in which": "an atom of C moves 2.16 Å", "top, eV": 2.66}, {"from": "O", "to": "O", "in which": "the guest moves 2.71 Å", "top, eV": 1.14}, {"from": "O", "to": "N", "in which": "an atom of C moves 2.16 Å", "top, eV": 2.66}, {"from": "N", "to": "M", "in which": "an atom of C moves 1.07 Å", "top, eV": 0.52}, {"from": "M", "to": "L", "in which": "an atom of C moves 0.63 Å and an atom of C moves 0.51 Å", "top, eV": 0.59}, {"from": "L", "to": "K", "in which": "an atom of C moves 0.67 Å", "top, eV": 0.6}, {"from": "K", "to": "J", "in which": "an atom of Nb moves 2.45 Å", "top, eV": 3.45}, {"from": "J", "to": "I", "in which": "an atom of C moves 0.49 Å, an atom of C moves 0.45 Å and an atom of Nb moves 0.41 Å", "top, eV": 3.4}, {"from": "I", "to": "H", "in which": "an atom of C moves 0.47 Å", "top, eV": 3.36}, {"from": "H", "to": "G", "in which": "an atom of C moves 0.47 Å", "top, eV": 3.43}, {"from": "G", "to": "F", "in which": "an atom of C moves 1.22 Å", "top, eV": 3.43}, {"from": "F", "to": "E", "in which": "an atom of C moves 0.85 Å", "top, eV": 3.15}, {"from": "E", "to": "D", "in which": "an atom of C moves 1.07 Å", "top, eV": 3.09}, {"from": "D", "to": "C", "in which": "an atom of C moves 1.79 Å", "top, eV": 2.89}, {"from": "C", "to": "B", "in which": "an atom of C moves 2.01 Å", "top, eV": 3.4}]}, "notes_on_the_results": {"doubts": ["In PBEsol and RPBE, unlike r²SCAN, this ideal crystal would gain by forming vacancies or its elements at any chemical potentials, so they have no values at the limits. In PBEsol that may come only from a slight distortion of the perfect supercell.", "A host atom's hop limits the path, and atoms can take wrong sites well under its top. Cycles with two host atoms on wrong sites weren't tried, so the barrier is an upper bound."]}, "run_times": ["r²SCAN relaxation of the perfect supercell, in our DFT code (128 atoms): 99 s on 16 vCPUs (AMD EPYC).", "r²SCAN single points at the full cutoff, on the fine mesh with a search for lower electronic states, and on the coarse mesh, in our DFT code, 2 runs (127 to 128 atoms): 658 to 736 s each on 16 vCPUs (AMD EPYC).", "single points in PBEsol, RPBE, optB86b-vdW, in our DFT code, 2 runs (127 to 128 atoms): 96 s each on 8 vCPUs (AMD EPYC).", "relaxations of a reference crystal or molecule in each functional, in our DFT code, 8 runs (1 to 8 atoms): 4 to 20 s each on 8 vCPUs (AMD EPYC, AMD EPYC 9755, Intel Xeon 6975P-C).", "a search for forms and paths with the learned potential PET-OMat-S 1.0, which only proposes structures (127 atoms): 2,449 s on 8 vCPUs (Intel Xeon).", "a stretch of the search for the lowest path, which is many r²SCAN relaxations and elastic bands, in our DFT code (127 atoms): 766 s on one H100.", "r²SCAN single points at the full cutoff, on the fine mesh with a search for lower electronic states, and on the coarse mesh, in our DFT code, 8 runs (127 to 128 atoms): 27 to 42 s each on one H100.", "single points in PBEsol, RPBE, optB86b-vdW, in our DFT code, 2 runs (127 to 128 atoms): 19 to 38 s each on one H100.", "a search for single sites' forms with the learned potential PET-OMat-S 1.0, which only proposes structures, 2 runs (127 to 128 atoms): 61 to 439 s each on 4 vCPUs (AMD EPYC).", "r²SCAN relaxations of one site, in our DFT code, 2 runs (127 to 128 atoms): 226 to 807 s each on 8 vCPUs (AMD EPYC, AMD EPYC 9755)."]}